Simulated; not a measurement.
{"formula": "LiPbCrO4", "space_group": "Imma", "property": "altermagnetism and spin splitting", "method": {"name": "r²SCAN+U (U = 1 eV on Cr)", "program": "dft", "known_error": "Its classing of a given order agreed with a second analysis for all 137 antiferromagnets in our tests, so it is as sure as the calculated order and structure."}, "notes": ["The values leave out spin–orbit coupling.", "The remaining notes are on the crystal's structure and ground state.", "In our tests on oxides, the gap in r²SCAN with a U missed measured ones by 0.5 eV on average, and was about as often too wide as too narrow.", "r²SCAN+U can choose the wrong magnetic order, or give one to a crystal that really has none."], "structure": {"cell": {"a": 5.988, "b": 6.54, "c": 8.726}, "sites": [["Li", "4e", 0, 0.25, 0.6178], ["Pb", "4a", 0, 0, 0], ["Cr", "4c", 0.25, 0.25, 0.25], ["O", "8h", 0, 0.0436, 0.2461], ["O", "8i", 0.2448, 0.25, 0.02]], "relaxed_in": "r²SCAN+U (U = 1 eV on Cr)", "starting_structure": "a calculated one from the Alexandria database"}, "values": {"is_altermagnet": false, "largest_spin_moment_within_a_sphere_μB": 2.44, "best_other_order_less_best_altermagnet_meV_per_magnetic_atom": -13}, "ground_state": {"method": "r²SCAN+U", "program": "dft", "energy_above_hull_meV_per_atom": 104, "magnetic_order": "antiferromagnetic"}, "notes_on_the_results": {"notes": ["In the calculated order, spins are parallel out to 2.99 Å, and opposed in all of the Cr–Cr pairs at 5.45 Å and in none at 5.99 Å. The real crystal's pattern can be another.", "It isn't an altermagnet, since a translation takes one spin's atoms to the other's, which makes the two spins' bands the same at every k-point. Of the orders that were searched, the best altermagnet lies 13 meV per Cr higher. That compares the best order of each sort on the structure and k-points of the search's rougher runs, and so leaves out what each gains by relaxing."]}}